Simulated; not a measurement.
{"formula": "Sr2RhPdAl4", "space_group": "Amm2", "property": "relaxed structure and formation energy", "method": {"name": "r²SCAN", "program": "dft", "known_error": "On alloys and other crystals with few anions or none in our tests, it missed measured formation enthalpies by 0.05 eV per atom and volumes by 1.5% on average. Its competing phases and elements may have used any of our builds. Put on one zero, their energies agreed within 0.13 meV per atom in nine of ten, but about one magnetic run in fifty ended in another state."}, "notes": ["A learned potential took the relaxation's first steps, and DFT finished it. No distortion of lower symmetry was looked for, except any that an order of spins or orbitals brings, so the crystal may be unstable against one.", "The hull is built from a list of measured and predicted phases of these elements, in the same method. Most of those were relaxed by a learned potential and then loosely by DFT, which in a few left the potential's cell as it was.", "In our tests the cohesive energies of 22 transition metals missed by 0.4 eV per atom on average, and a compound carries its elements' errors in proportion.", "The states at the Fermi level are averaged over about 0.1 eV.", "A label such as Sr1 counts that element's sites, in the structure's order.", "The formation energy is relative to fcc Sr (ferromagnetic in r²SCAN, unlike the real metal; the moments lower that metal by about 8 meV per Sr atom), fcc Rh, fcc Pd (ferromagnetic in r²SCAN, unlike the real metal; the moments lower that metal by about 10 meV per Pd atom) and fcc Al.", "Our list of phases has no other structure of this formula, so none was compared."], "structure": {"cell": {"a": 7.378, "b": 4.243, "c": 11.401}, "sites": [["Sr", "2a", 0, 0, 0], ["Sr", "2b", 0.5, 0, 0.0931], ["Rh", "2a", 0, 0, 0.2647], ["Pd", "2b", 0.5, 0, 0.8259], ["Al", "4c", 0.1838, 0, 0.7305], ["Al", "4c", 0.308, 0, 0.3618]], "relaxed_in": "r²SCAN", "before_relaxation": {"source": "a calculated one from the Open Quantum Materials Database", "space_group": "Amm2", "cell": {"a": 7.39, "b": 4.25, "c": 11.348}, "sites": [["Sr", "2a", 0, 0, 0], ["Sr", "2b", 0.5, 0, 0.0973], ["Rh", "2a", 0, 0, 0.2672], ["Pd", "2b", 0.5, 0, 0.8274], ["Al", "4c", 0.1852, 0, 0.7276], ["Al", "4c", 0.307, 0, 0.369]]}}, "values": {"formation_energy_eV_per_atom": -0.675, "energy_above_hull_meV_per_atom": 13, "cohesive_energy_eV_per_atom": 4.11, "band_gap_eV": 0.0, "states_at_fermi_level_per_eV_per_atom": 0.44, "unenhanced_sommerfeld_coefficient_mJ_per_K2_per_mol_of_atoms": 1.04, "density_g_per_cm3": 4.58, "volume_Å3_per_atom": 22.31, "magnetic_order": "none", "dimensions_of_bonding": 3, "is_polar": true, "nearest_neighbours_Å": {"Rh–Al": 2.53, "Pd–Al": 2.57, "Sr–Rh": 3.02, "Sr–Pd": 3.05}, "neighbours": {"Sr1": "3 Rh (1 at 3.02 and 2 at 3.42 Å), 10 Al (2 at 3.36, 4 at 3.49 and 4 at 3.64 Å) and 2 Sr at 3.84 Å", "Sr2": "3 Pd (1 at 3.05 and 2 at 3.40 Å), 10 Al (2 at 3.38, 4 at 3.52 and 4 at 3.67 Å) and 2 Sr at 3.84 Å", "Rh": "6 Al (2 at 2.53 and 4 at 2.55 Å) and 3 Sr (1 at 3.02 and 2 at 3.42 Å)", "Pd": "6 Al (2 at 2.57 and 4 at 2.58 Å) and 3 Sr (1 at 3.05 and 2 at 3.40 Å)", "Al1": "2 Rh at 2.55 Å, 1 Pd at 2.57 Å, 3 Al (1 at 2.71 and 2 at 2.75 Å) and 5 Sr (1 at 3.36, 2 at 3.52 and 2 at 3.64 Å)", "Al2": "1 Rh at 2.53 Å, 2 Pd at 2.58 Å, 3 Al (2 at 2.75 and 1 at 2.83 Å) and 5 Sr (1 at 3.38, 2 at 3.49 and 2 at 3.67 Å)"}, "lowest_mixture_of_other_formulas": [{"formula": "SrPdAl2", "space_group": "Cmcm", "share_of_atoms": 0.5, "formation_energy_eV_per_atom": -0.665, "structure_is_by_analogy": true}, {"formula": "RhAl", "space_group": "Pm-3m", "share_of_atoms": 0.25, "formation_energy_eV_per_atom": -1.167, "structure_is_from": "the Materials Project"}, {"formula": "Sr8Al7", "space_group": "P2_13", "share_of_atoms": 0.156, "formation_energy_eV_per_atom": -0.244, "structure_is_from": "the Materials Project"}, {"formula": "Sr4Al5", "space_group": "P6_3/mmc", "share_of_atoms": 0.094, "formation_energy_eV_per_atom": -0.282, "structure_is_by_analogy": true}], "energy_above_that_mixture_meV_per_atom": 13}, "notes_on_the_results": {"notes": ["No moments survive from a start with parallel spins."]}, "run_times": {"relaxation_and_ground_state": ["The learned potential PET-MAD, first guess at the structure, which DFT may not use (8 atoms): 10 s on 4 vCPUs (Intel Xeon).", "r²SCAN single point, 4 runs (8 atoms): from 11 s (192 k-points, light settings) to 25 s (540 k-points) on 4 vCPUs (AMD EPYC), summing to 70 s.", "r²SCAN relaxation, 2 runs (8 atoms): 11 s (240 k-points, 5 steps) and 15 s (540 k-points, 4 steps) on 16 vCPUs (AMD EPYC).", "r²SCAN single point with band energies (8 atoms, 240 k-points, bands at 244 k-points): 9 s on 16 vCPUs (AMD EPYC).", "Together these used 15 vCPU-minutes."]}}